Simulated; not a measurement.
{"series": "Exchange of hydroxide, oxide or water for C₂H₄O₂, to give Hf(IV) with 1 × acetate, at a net charge of q", "what_changes": "the net charge q, by protons", "about": "These values are gathered from the members' own records, and the series may have further members that aren't given here. A pair of members is compared in the methods that have both. The methods disagree on it if two put it in opposite orders, each by more than any stated margin, and it's otherwise too close to tell if one is within that margin. Signs are counted likewise. A percentage is null where the mean size is within the margin. Agreement between methods doesn't show that they're right.", "quantities": [{"quantity": "log₁₀ K of exchange, with 12 outer waters", "methods_and_checks": ["Single points in def2-TZVPD and SMD water, with any CCSD(T) in a local approximation (DLPNO) and near its basis limit, on B3LYP-D4's structures and vibrations of the lowest forms that a learned potential proposed, at 25 °C. Any CCSD(T) has ωB97M-V's outer waters. All methods share their arrangements, which scatter by about 6 kJ/mol a solute, so small differences between members may be chance. We found too few measured constants of this sort to check it. As a rough guide, this is the check of our binding constants. Against 553 binding constants that were measured, or follow from measured constants, ωB97M-V's values with 12 outer waters were 2.5 powers of ten off on average (50% of their mean size), with a mean error of +1.8."], "members": [{"member": "q = +2", "note": "[Hf(OH)₂(H₂O)₆]²⁺ + C₂H₄O₂ ⇌ [Hf(C₂H₃O₂)(OH)(H₂O)₄]²⁺ + 3 H₂O.", "ωB97M-V": 4.3, "PBE0-D3(BJ)": 6.3, "r²SCAN-D4": 4.2, "CCSD(T)": 5.9}, {"member": "q = 0", "note": "[Hf(OH)₄(H₂O)₂] + C₂H₄O₂ ⇌ [Hf(C₂H₃O₂)(OH)₃(H₂O)₃].", "ωB97M-V": 4.9, "PBE0-D3(BJ)": 2.6, "r²SCAN-D4": 4.6}, {"member": "q = −2", "note": "[Hf(OH)₆]²⁻ + C₂H₄O₂ ⇌ [Hf(C₂H₃O₂)(OH)₅]²⁻ + H₂O. Its record lists a doubt.", "ωB97M-V": 7.0, "PBE0-D3(BJ)": 5.1, "r²SCAN-D4": 6.3, "CCSD(T)": 6.9}], "agreement": {"margin": 0.5, "all methods": {"on_each_member's_sign": {"agree": 3, "disagree": 0}, "on_each_pair's_order": {"agree": 1, "disagree": 2}}, "PBE0-D3(BJ) against ωB97M-V": {"on_each_member's_sign": {"agree": 3, "disagree": 0}, "on_each_pair's_order": {"agree": 1, "disagree": 2}, "mean_difference": -0.733, "mean_absolute_difference_as_percent_of_the_mean_size": 38.3, "mean_absolute_difference_in_changes_between_members_as_percent_of_their_mean_size": 159.3}, "r²SCAN-D4 against ωB97M-V": {"on_each_member's_sign": {"agree": 3, "disagree": 0}, "on_each_pair's_order": {"agree": 2, "disagree": 0, "too_close_to_tell": 1}, "mean_difference": -0.367, "mean_absolute_difference_as_percent_of_the_mean_size": 6.8, "mean_absolute_difference_in_changes_between_members_as_percent_of_their_mean_size": 22.2}, "CCSD(T) against ωB97M-V": {"on_each_member's_sign": {"agree": 2, "disagree": 0}, "on_each_pair's_order": {"agree": 1, "disagree": 0}, "mean_difference": 0.75, "mean_absolute_difference_as_percent_of_the_mean_size": 15.0, "mean_absolute_difference_in_changes_between_members_as_percent_of_their_mean_size": 63.0}}}, {"quantity": "log₁₀ K of exchange, with no outer waters", "methods_and_checks": ["Single points in def2-TZVPD and SMD water, with any CCSD(T) in a local approximation (DLPNO) and near its basis limit, on B3LYP-D4's structures and vibrations of the lowest forms that a learned potential proposed, at 25 °C. Each species' form was chosen by ωB97M-V, allowing for outer waters, and so needn't be its lowest without them, or in another method. We found too few measured constants of this sort to check it. As a rough guide, this is the check of our binding constants. Against 553 binding constants that were measured, or follow from measured constants, ωB97M-V's values with no outer waters were 9.3 powers of ten off on average (185% of their mean size), with a mean error of +9.3."], "members": [{"member": "q = +2", "note": "[Hf(OH)₂(H₂O)₆]²⁺ + C₂H₄O₂ ⇌ [Hf(C₂H₃O₂)(OH)(H₂O)₄]²⁺ + 3 H₂O.", "ωB97M-V": 6.3, "PBE0-D3(BJ)": 7.5, "r²SCAN-D4": 5.6, "LC-ωPBE-D3(BJ)": 8.3, "CCSD(T)": 7.9}, {"member": "q = 0", "note": "[Hf(OH)₄(H₂O)₂] + C₂H₄O₂ ⇌ [Hf(C₂H₃O₂)(OH)₃(H₂O)₂] + H₂O.", "ωB97M-V": 5.4, "PBE0-D3(BJ)": 6.0, "r²SCAN-D4": 5.8, "LC-ωPBE-D3(BJ)": 5.8, "CCSD(T)": 5.0}, {"member": "q = −2", "note": "[Hf(OH)₆]²⁻ + C₂H₄O₂ ⇌ [Hf(C₂H₃O₂)(OH)₅]²⁻ + H₂O. Its record lists a doubt.", "ωB97M-V": 5.9, "PBE0-D3(BJ)": 5.4, "r²SCAN-D4": 6.4, "LC-ωPBE-D3(BJ)": 5.4, "CCSD(T)": 5.9}], "agreement": {"margin": 0.5, "all methods": {"on_each_member's_sign": {"agree": 3, "disagree": 0}, "on_each_pair's_order": {"agree": 0, "disagree": 2, "too_close_to_tell": 1}}, "PBE0-D3(BJ) against ωB97M-V": {"on_each_member's_sign": {"agree": 3, "disagree": 0}, "on_each_pair's_order": {"agree": 1, "disagree": 0, "too_close_to_tell": 2}, "mean_difference": 0.433, "mean_absolute_difference_as_percent_of_the_mean_size": 13.1, "mean_absolute_difference_in_changes_between_members_as_percent_of_their_mean_size": 188.9}, "r²SCAN-D4 against ωB97M-V": {"on_each_member's_sign": {"agree": 3, "disagree": 0}, "on_each_pair's_order": {"agree": 0, "disagree": 0, "too_close_to_tell": 3}, "mean_difference": 0.0667, "mean_absolute_difference_as_percent_of_the_mean_size": 9.1, "mean_absolute_difference_in_changes_between_members_as_percent_of_their_mean_size": 133.3}, "LC-ωPBE-D3(BJ) against ωB97M-V": {"on_each_member's_sign": {"agree": 3, "disagree": 0}, "on_each_pair's_order": {"agree": 1, "disagree": 0, "too_close_to_tell": 2}, "mean_difference": 0.633, "mean_absolute_difference_as_percent_of_the_mean_size": 16.5, "mean_absolute_difference_in_changes_between_members_as_percent_of_their_mean_size": 277.8}, "CCSD(T) against ωB97M-V": {"on_each_member's_sign": {"agree": 3, "disagree": 0}, "on_each_pair's_order": {"agree": 1, "disagree": 0, "too_close_to_tell": 2}, "mean_difference": 0.4, "mean_absolute_difference_as_percent_of_the_mean_size": 11.4, "mean_absolute_difference_in_changes_between_members_as_percent_of_their_mean_size": 222.2}}}, {"quantity": "the product's shortest bond from the centre to that ligand, in Å", "methods_and_checks": ["B3LYP-D4 in C-PCM water, with no outer waters. Each species' form was chosen by ωB97M-V, allowing for outer waters, and so needn't be its lowest without them, or in another method."], "members": [{"member": "q = +2", "note": "In [Hf(C₂H₃O₂)(OH)(H₂O)₄]²⁺.", "B3LYP-D4": 2.217}, {"member": "q = 0", "note": "In [Hf(C₂H₃O₂)(OH)₃(H₂O)₂].", "B3LYP-D4": 2.156}, {"member": "q = −2", "note": "In [Hf(C₂H₃O₂)(OH)₅]²⁻.", "B3LYP-D4": 2.414}]}]}